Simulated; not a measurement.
{"material": "an amorphous solid of 30.0% Li₂O, 70.0% GeO₂ by moles", "nominal_atomic_percent": {"Ge": 23.33, "Li": 20.0, "O": 56.67}, "how_its_cells_were_made": "The learned potential PET-MAD-S 1.6 cooled 6 melts of about 100 atoms (starting temperature 3300 to 3600 K) at 90 to 98 K/ps, with its pressure corrected to DFT's, to 45% of their starting temperature, and then to 300 K in a few ps. VASP, in r²SCAN+rVV10 without spin, then relaxed each glass's atoms and volume at 0 K. Springs kept the hot anions from pairing. So fast a quench leaves more disorder than a real glass has, and the composition may really crystallise or unmix.", "cell": "Number 3 of 6. One cell's values scatter about the glass's.", "atoms_in_the_cell": {"Ge": 24, "Li": 20, "O": 58}, "structure": {"method": "A learned potential's quench, last relaxed in r²SCAN+rVV10 by our DFT code.", "cubic_cell_side_angstrom": 10.632, "positions_angstrom": {"Ge": [[6.94, 10.39, 4.79], [8.39, 7.93, 6.8], [7.35, 5.09, 5.96], [1.94, 10.11, 10.16], [0.42, 3.53, 8.28], [7.74, 5.45, 1.6], [7.69, 3.49, 8.55], [3.62, 7.64, 4.02], [0.66, 2.29, 3.02], [6.62, 8.29, 2.58], [1.38, 0.56, 7.11], [1.53, 5.45, 2.82], [6.17, 8.6, 10.09], [0.34, 1.47, 0.13], [2.82, 4.64, 9.09], [3.61, 8.72, 8.76], [6.49, 1.22, 10.16], [5.35, 3.97, 0.37], [9.09, 7.02, 9.91], [3.05, 5.74, 6.23], [4.32, 0.18, 6.57], [0.42, 8.08, 1.54], [10.6, 5.76, 5.8], [5.79, 1.58, 2.42]], "Li": [[4.73, 4.62, 3.9], [8.5, 2.21, 2.72], [3.12, 1.75, 1.8], [3.99, 9.61, 1.39], [9.88, 2.96, 5.92], [3.69, 1.71, 8.92], [9.07, 7.98, 3.92], [3.44, 0.2, 3.95], [5.95, 7.23, 5.34], [9.36, 0.05, 6.65], [9.43, 4.33, 3.78], [6.11, 6.15, 8.71], [1.35, 10.0, 3.0], [2.48, 2.98, 6.22], [7.21, 0.13, 7.76], [0.93, 8.55, 5.3], [6.45, 2.08, 6.02], [0.14, 4.72, 0.3], [10.25, 9.21, 8.55], [1.03, 6.9, 8.3]], "O": [[5.3, 7.8, 3.56], [7.27, 6.51, 7.08], [10.07, 2.61, 4.15], [0.43, 9.87, 6.59], [2.63, 9.01, 4.02], [0.91, 6.35, 1.43], [8.31, 4.09, 2.41], [8.5, 9.32, 7.8], [6.91, 3.67, 6.95], [2.38, 0.32, 8.51], [1.13, 5.15, 9.22], [2.08, 1.16, 0.35], [1.44, 3.79, 2.24], [9.77, 7.08, 8.33], [5.14, 10.4, 5.05], [6.27, 5.37, 4.71], [4.46, 0.5, 2.32], [0.21, 1.89, 7.32], [5.08, 2.27, 10.18], [1.51, 6.69, 6.28], [7.39, 8.61, 5.39], [2.78, 0.96, 6.02], [7.77, 0.68, 6.0], [1.93, 1.19, 3.26], [0.06, 2.97, 9.98], [6.48, 10.21, 9.52], [1.76, 9.19, 1.13], [10.61, 8.6, 3.1], [5.07, 3.19, 2.03], [1.92, 8.4, 9.1], [5.25, 1.25, 7.51], [6.58, 4.37, 9.59], [8.98, 5.56, 0.26], [9.27, 4.08, 8.2], [3.28, 4.33, 5.31], [6.05, 5.46, 1.15], [3.11, 6.15, 3.15], [7.07, 1.32, 1.17], [7.88, 7.07, 2.43], [4.04, 9.18, 7.15], [3.62, 5.7, 7.93], [9.02, 4.8, 5.53], [5.73, 8.7, 1.13], [9.7, 7.35, 5.7], [4.98, 7.67, 9.19], [2.4, 3.13, 8.3], [3.79, 9.82, 10.15], [0.67, 4.3, 6.61], [7.38, 7.4, 9.82], [7.72, 1.79, 9.03], [4.06, 7.03, 5.61], [10.23, 1.64, 1.7], [9.86, 8.25, 0.25], [0.14, 10.58, 9.88], [7.36, 9.76, 3.14], [0.3, 5.57, 4.04], [6.72, 1.59, 3.89], [3.76, 4.63, 10.55]]}}, "density": {"method": "The volume that VASP's r²SCAN+rVV10 gave after the learned potential's quench.", "known_error": "It was 4% from the measured density (root mean square) in 45 oxide glasses and dense films.", "g_per_cm3": 3.88}, "thermal_conductivity": {"method": "Calculated by the harmonic theory of Allen and Feldman, in r²SCAN+rVV10 without spin, by our plane-wave PAW DFT code. That relaxed the cell's atoms again at its volume, to 0.003 eV/Å, and found its force constants by perturbation theory, at 500 eV and Γ. They were interpolated to 4×4×4 wavevectors, with the long-ranged forces of the Born charges. A mode's diffusivity sums its couplings to the others by the heat flux, and we gave that sum's delta function a Gaussian's standard deviation of 1.2 meV, which is four spacings of the lower half of the modes. The modes have Bose–Einstein statistics, and the structure is frozen at every temperature. Anharmonicity, the long free paths of sound waves, any electrons' heat and a film's interfaces are left out.", "known_error": "It usually reads low, and it failed its check on films. For about 55 bulk oxide glasses at room temperature, it gave a median 0.8 of the measured value, and 0.65 to 1.1 for eight in ten. About a quarter of those were measured as diffusivities, which we multiplied by our own heat capacities. For 19 oxide and nitride films the median was 0.8 too, but that range was 0.5 to 1.6, and it predicted the changes between one laboratory's films no better than assuming none. In–Zn and In–Ga–Zn oxides read 0.45 to 0.75, and no oxide of Hf or Zr could be checked. Other temperatures are nearly unchecked, and the cold values can be much lower still, as Si₃N₄'s was at 100 K.", "at_300_k_w_per_m_k": 0.8, "along_x_y_and_z_at_300_k_w_per_m_k": [0.805, 0.774, 0.822], "by_temperature_w_per_m_k": {"100 K": 0.415, "150 K": 0.572, "200 K": 0.677, "250 K": 0.749, "300 K": 0.8, "400 K": 0.864, "500 K": 0.901, "600 K": 0.923}}, "dielectric_response": {"method": "Perturbation theory in r²SCAN+rVV10 by our DFT code, on a shifted 2×2×2 mesh, with the ions' part from the harmonic modes at Γ. One soft mode can dominate that part in a cell.", "known_error": "These weren't themselves checked against measurements. In 356 oxide cells both constants were a median 2% above those of a method in VASP, whose static constant erred by about 25% against measured oxides. That one was 1.6 to 1.8 times too high for five of nine films with much La or Zr, and only 0.4 to 0.6 of the four highest measured constants, those of Nb₂O₅, SrTa₂O₆, LaLuO₃ and a bismuth borate.", "electronic_dielectric_constant": 2.97, "static_dielectric_constant": 10.7, "mean_born_charges_e": {"Ge": 3.29, "Li": 1.09, "O": -1.74}}, "run_times": ["r²SCAN+rVV10 relaxation, perturbation theory with a field and Allen–Feldman sums in our DFT code (102 atoms): 452 s on 16 vCPUs (AMD EPYC)."]}